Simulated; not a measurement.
{"formula": "Ag4Au4Bi", "space_group": "I4/mmm", "property": "optical response and colour of a metal", "method": {"name": "r²SCAN", "program": "dft", "known_error": "In our tests on 21 metals, its reflectance near 633 nm missed the measured one by 4 percentage points in the median, but by 19 to 28 in copper, TiN and AuAl₂, and in an earlier test by 38 in VN."}, "notes": ["The spectrum is that of independent particles, without local fields or spin–orbit coupling. The free electrons' damping isn't calculated, but taken as 0.1 eV. The transitions between bands are smeared by 0.1 eV, and their lifetimes, which would smooth peaks and dips, are left out.", "A reflectance is a flat surface's at normal incidence, and the colour is that of its mirror reflection in daylight. They and ε are means over polarisations. The film is free-standing and has that mean ε, and the sunlight is AM1.5G. The sphere is far smaller than the wavelength, and a value for a range is a mean over photon energy.", "r²SCAN puts the filled d bands of Ag and Au too high, so any transitions from them begin too low, in a true metal by some tenths of an eV.", "The lowest plasmon is taken as the first energy at which ε₁ rises through zero with an ε₂ under 2, or under 5 if that zero is sharp."], "structure": {"cell": {"a": 8.852, "c": 4.305}, "sites": [["Ag", "8h", 0.3259, 0.3259, 0], ["Au", "8i", 0.3388, 0, 0], ["Bi", "2a", 0, 0, 0]], "relaxed_in": "r²SCAN", "starting_structure": "a calculated one from the Alexandria database"}, "values": {"unscreened_plasma_energy_of_free_electrons_eV": 5.93, "polarisation_of_plasmon_and_onset": "none, as they are those of the mean ε", "lowest_plasmon_eV": null, "interband_onset_eV": null, "reflectance_percent": {"450 nm": 64, "550 nm": 71, "633 nm": 74, "650 nm": 74}, "permittivity_at_633_nm": {"ε1": -18, "ε2": 19}, "interband_ε2": {"0.5 eV": 79, "0.75 eV": 46, "1 eV": 36, "1.25 eV": 32, "1.5 eV": 30, "2 eV": 17, "3 eV": 7.3, "5 eV": 4.6}, "plasmonic_quality_−ε1/ε2_at_633_nm": 0.94, "colour_CIELAB": {"L*": 87, "a*": 0, "b*": 6, "C*": 6}, "sunlight_absorbed_by_an_opaque_piece_percent": 28, "daylight_through_a_10_nm_film_percent": 26, "width_of_hyperbolic_range_eV": 0.0, "absorption_of_a_small_sphere_in_water_um2_per_um3": {"400 to 700 nm": 20, "700 to 1350 nm": 3.6}, "mean_interband_ε2_from_800_to_2500_nm": 41}, "ground_state": {"method": "r²SCAN", "program": "dft", "energy_above_hull_meV_per_atom": 78, "magnetic_order": "none"}, "notes_on_the_results": {"notes": ["The free electrons' plasma energy is 5.93 eV (5.9 across c and 6.0 along c). The mean ε₁ first rises through zero at 8.39 eV, but with an ε₂ of 2.6 that is too damped to count as a plasmon. With such a loss a zero counts only if its width is under a fifth of its energy, and this one's width is more than that energy. The mean ε has no plasmon up to 22 eV.", "The mean ε₂ of the transitions between bands is already over 1 at 0.3 eV, the lowest energy that is looked at, so no onset is given.", "At 633 nm, depending on the polarisation, it reflects 75% across c and 72% along c, a contrast of 2 points by the unrounded values.", "The absorption of a small sphere of it in water has no strong, clear peak between 0.5 and 5 eV, but rises to 92 μm² per μm³ by 5 eV. The sphere's plasmon needs ε₁ near −3.5 and a small ε₂.", "From 7.72 eV to 8 eV, the highest that is looked at, ε₁ is negative for one polarisation and positive for another. But to count as hyperbolic it has to be larger in size than ε₂ in both, and no such range is 0.05 eV wide. Within that stretch it comes nearest at 7.99 eV, where ε is −0.16 + 2.7i across c and 0.06 + 3.0i along c."]}, "run_times": {"this_property": ["r²SCAN single point with independent-particle optics (9 atoms, 360 k-points, 135 bands, k·p interpolation between the k-points): 1.8 min on 4 vCPUs (Intel Xeon)."]}}